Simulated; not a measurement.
{"formula": "Ag8Ga3", "space_group": "C2/m", "property": "orbital make-up of the electronic states", "method": {"name": "r²SCAN, with Löwdin's projections of the states", "program": "our DFT code", "known_error": "In our tests on 61 crystals, our DFT code and VASP agreed within 0.05 eV on a centre and 1 point on a share nine times in ten, but another choice of orbitals often changes a share by 10 to 60% of itself, and typically moves a centre by 0.1 eV, or by 0.3 for an early metal's d and 0.7 for a metal's p."}, "notes": ["Our DFT code projects the states on free atoms' orbitals, made orthogonal by Löwdin's method, and our own script averages over energy, so counts and shares are approximate.", "A shell's centre is the mean energy of the middle 80% of its filled states, over all its element's atoms, and its marks are the means around their 10% and 90% points. Its count includes its share of the bonds, so a formally empty shell has one too.", "Energies are from the Fermi level, and states are counted down to −12 eV, or −17 for Ga 4s and Ga 4p. A shell may have gaps between its marks, so its centre is a mean and needn't be a level. Weight in a distant band can pull a mark far out, and the centre too.", "Densities of states are of both spins, and are converged to about 5%, except beside narrow peaks and in dips. Those at the Fermi level are averaged over about 0.1 eV, so beside a steep edge they take in its tail.", "The rest of the states lies in shells that aren't named, such as most elements' outer s, or in no orbital, as between the atoms. Most metals' empty p shells aren't projected on, so their neighbours' counts and shares take in part of that weight."], "values": {"filled_shells": {"Ag 4d": {"electrons_per_atom": 9.8, "centre_eV": -5.16, "lower_mark_eV": -6.4, "upper_mark_eV": -3.9}, "Ga 4s": {"electrons_per_atom": 1.4, "centre_eV": -6.63, "lower_mark_eV": -9.4, "upper_mark_eV": -1.3}, "Ga 4p": {"electrons_per_atom": 2.6, "centre_eV": -3.59, "lower_mark_eV": -7.2, "upper_mark_eV": -0.6}}, "states_at_the_fermi_level_per_eV_per_atom": 0.26, "mean_states_per_eV_per_atom_in_ranges_from_the_fermi_level": {"−1.5 to 0 eV": 0.28, "−0.3 to 0 eV": 0.27, "0 to 0.3 eV": 0.25, "0 to 1.5 eV": 0.24}, "shares_at_the_fermi_level_percent": {"Ga 4p": 45, "Ag 4d": 14, "Ga 4s": 11, "the rest": 31}, "states_at_the_fermi_level_per_eV_per_atom_of_its_element": {"Ag 4d": 0.048, "Ga 4s": 0.11, "Ga 4p": 0.42}}, "structure": {"cell": {"a": 10.365, "b": 3.025, "c": 12.215, "beta": 104.27}, "sites": [["Ag", "4i", 0.1913, 0, 0.2915], ["Ag", "4i", 0.2829, 0, 0.9077], ["Ag", "4i", 0.3714, 0, 0.5254], ["Ag", "4i", 0.4592, 0, 0.1723], ["Ga", "2a", 0, 0, 0], ["Ga", "4i", 0.0813, 0, 0.6537]], "relaxed_in": "r²SCAN", "starting_structure": "a calculated one from the Alexandria database"}, "ground_state": {"method": "r²SCAN", "program": "our DFT code", "energy_above_hull_meV_per_atom": 31, "magnetic_order": "none"}, "notes_on_the_results": {"notes": ["Within 1.5 eV of the Fermi level the density of states, per eV and atom and averaged over about 0.1 eV, is highest (0.30) at the upper end of that range. Within 1.5 eV of the Fermi level it is lowest (0.22) at +1.20 eV."]}, "run_times": {"this_property": ["Our DFT code, r²SCAN single point with density of states (11 atoms, 12×12×12 k-mesh, 23×23×23 k-mesh for the density of states): 4.2 min on 16 vCPUs (AMD EPYC)."]}}